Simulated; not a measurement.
{"formula": "N2S3Cl2", "space_group": "P2_1", "property": "Bader charges", "method": {"name": "r²SCAN+rVV10, with Bader's analysis of the density", "program": "our DFT code", "known_error": "In our tests on over 100 crystals, our DFT code's and VASP's mean charges of an element differed by 0.01 e in the median, and by about 0.3 e at most, in perchlorates, where our DFT code's match a calculation with all the electrons."}, "notes": ["Sites are numbered by element in the order of the structure's list, and are given only where an element's atoms differ by 0.05 e or more.", "A Bader charge is not an oxidation state: in a salt it's usually smaller, and in an alloy it also counts how the atoms share the space.", "Our own script averages the atoms' charges, and gives any maximum of the density on a bond between two like atoms of a non-metal or metalloid to those atoms."], "caution": "The crystal's structure or ground state is in some doubt; see the notes after the results.", "values": {"mean_charges_e": {"N": -1.46, "S": 1.28, "Cl": -0.46}, "charges_of_unlike_sites_e": {"S1": 0.84, "S2": 1.2, "S3": 1.8, "Cl1": -0.56, "Cl2": -0.35}, "mean_basin_volumes_Å3": {"N": 16.2, "S": 17.4, "Cl": 29.9}}, "structure": {"cell": {"a": 5.421, "b": 8.609, "c": 6.47, "beta": 103.62}, "sites": [["N", "2a", 0.2399, 0, 0.4788], ["N", "2a", 0.256, 0.2921, 0.4563], ["S", "2a", 0.1155, 0.2619, 0.2108], ["S", "2a", 0.1492, 0.0129, 0.2306], ["S", "2a", 0.3187, 0.1571, 0.6187], ["Cl", "2a", 0.1048, 0.6345, 0.2137], ["Cl", "2a", 0.492, 0.9763, 0.0951]], "relaxed_in": "r²SCAN+rVV10", "starting_structure": "a calculated one from the Materials Project"}, "ground_state": {"method": "r²SCAN+rVV10", "program": "our DFT code", "energy_above_hull_meV_per_atom": 297, "magnetic_order": "none"}, "notes_on_the_results": {"notes": ["The remaining notes are on the crystal's structure and ground state.", "In our tests on crystals of molecules, so narrow a gap in r²SCAN+rVV10 was typically 25 to 40% narrower than HSE06's, which may itself be too narrow."]}, "run_times": {"this_property": ["Our DFT code, r²SCAN+rVV10 single point with Bader charges (14 atoms, 120 k-points): 14 s on 16 vCPUs (Intel Xeon)."]}}